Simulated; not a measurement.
{"formula": "AmAsO4", "space_group": "I4_1/a", "property": "lattice thermal conductivity", "of": {"temperature_K": 300}, "method": {"name": "the phonons' Boltzmann equation with three-phonon, four-phonon and isotope scattering but none by spins, and wave-like tunnelling between branches, on forces from r²SCAN", "program": "The DFT code, phono3py 4.13 and FourPhonon 1.3, with our own scripts for the force constants", "known_error": "In our test of r²SCAN near 300 K on 44 crystals that are bonded in three dimensions, it lay typically 13% above single crystals' measured values and 50% above polycrystals', and one in ten was off by a factor of 2. None of those was a metal or a magnet, or held hydrogen."}, "notes": ["The crystal is taken as perfectly ordered, and any mixing of its elements on one kind of site, as in a solid solution, would usually lower the conductivity, and greatly if their masses differ widely.", "The conductivity is a mean over directions, for the perfect lattice as it is at 0 K, whether or not that survives to this temperature.", "The force constants were fitted to the forces in 112 randomly displaced supercells, with Born charges found by perturbation theory with PBEsol+U, on the crystal as relaxed in that, with a U of 4 eV on Am.", "The forces are those of the antiferromagnetic state that was calculated, at 0 K. Heat that the spins carry is left out, and so is their scattering of phonons. That scattering would lower the lattice's part, above all where the spins are disordered. In our test at 300 K, MnF₂, MnO and MnTe, and NiO and Fe₂O₃ with a U, came out at 0.7 to 1.4 times their measured conductivities, but Cr₂O₃ at 3.4 times.", "The strongest bonds set the cubic forces' share, which says little of a loosely held atom.", "The carriers' medians are weighted by the heat that each mode carries, and that of the free path needn't be the product of the other two. These medians follow whichever modes still carry the heat, so more scattering can raise them.", "Branches are counted from the lowest at each wavevector.", "The phonons' mesh has 810 wavevectors, and a listed mode's share of the heat is that of all its equivalent wavevectors together. The modes nearest Γ also stand for the longer waves that the mesh misses, so their shares, and those of the lowest frequencies, depend on the mesh.", "Tunnelling between branches is in the conductivity, and is left out of the shares of the heat and of the medians.", "The heat capacity and the diffusivity too are the vibrations' alone.", "Am is taken as one isotope, and the defects that radioactive decay leaves in a real crystal, which lower its conductivity, are left out.", "Wavevectors q are in the reciprocal axes of the conventional cell.", "The vibrations are calculated without spin–orbit coupling, which can shift them with such heavy atoms.", "We haven't tested the vibrations of any compound of Np, Pu, Am or Cm against measurement.", "The remaining notes are on the crystal's structure and ground state.", "Nearly all the compounds of Am from which the hull is built are copies of like elements' compounds, so a missing competing phase is likelier than usual.", "A partly filled 5f shell has several states in r²SCAN, and a calculation can end in one that is up to 0.1 eV per atom above the lowest, with another gap and another ranking of the magnetic orders. In our tests against measurement, r²SCAN bound trivalent americium too weakly, by about 0.8 eV for each Am atom, and tetravalent by 0.4. So it can make americium divalent where it really isn't.", "The ground state's moments on americium are the spins alone, without the orbital moments that spin–orbit coupling brings. In trivalent americium, the usual kind, the orbital moment cancels the spin, so americium may really have no moment.", "r²SCAN puts the filled 5f levels of americium too high and the empty ones too low, so the real gap may be much wider than r²SCAN's, as it was by 1.5 to 2 eV in our tests of three dioxides.", "The ground state's two gaps alone don't show whether spin–orbit coupling has inverted the bands.", "With spin–orbit coupling a gap in r²SCAN is usually too narrow, unless the bands are inverted, so it needn't be nearer the real one than the gap without.", "r²SCAN can choose the wrong magnetic order, or give one to a crystal that really has none."], "values": {"conductivity_W_per_m_K": 6.9, "conductivity_by_axis_W_per_m_K": {"a": 7.4, "b": 7.4, "c": 6.0}, "isotopically_pure_conductivity_W_per_m_K": 6.9, "conductivity_in_100_nm_grains_W_per_m_K": 4.0, "conductivity_by_axis_within_one_100_nm_grain_W_per_m_K": {"a": 4.4, "b": 4.4, "c": 3.4}, "frequency_below_which_heat_is_carried_in_100_nm_grains_cm-1": {"50%": 66, "90%": 271}, "percent_of_heat_by_the_lowest_three_branches_in_100_nm_grains": 63, "lattice_thermal_diffusivity_mm2_per_s": 2.8, "isochoric_heat_capacity_MJ_per_m3_K": 2.47, "heat_carriers": {"median_free_path_nm": 56, "median_speed_km_per_s": 2.6, "median_lifetime_ps": 21, "percent_of_heat_capacity_that_carries_half_the_heat": 0.66}, "frequency_below_which_heat_is_carried_cm-1": {"50%": 48, "90%": 185}, "percent_of_heat_by_frequency_cm-1": {"0 to 50": 51, "50 to 100": 30, "100 to 150": 7, "150 to 200": 4, "200 to 250": 2, "250 to 300": 2, "over 300": 5}, "percent_of_heat_by_branch": {"1": 30, "2": 22, "3": 25, "4": 2, "5": 4, "6": 4, "7 to 36": 12}, "modes_that_carry_the_most_heat": [{"branch": 3, "at": "q = (1/9, 0, 0)", "equivalent_wavevectors": 4, "frequency_cm-1": 38, "speed_km_per_s": 5.3, "lifetime_ps": 54, "percent_of_heat": 6.1}, {"branch": 3, "at": "q = (1/9, 0, 1/5)", "equivalent_wavevectors": 8, "frequency_cm-1": 48, "speed_km_per_s": 5.0, "lifetime_ps": 29, "percent_of_heat": 4.7}, {"branch": 1, "at": "q = (1/9, 0, 0)", "equivalent_wavevectors": 4, "frequency_cm-1": 21, "speed_km_per_s": 3.5, "lifetime_ps": 74, "percent_of_heat": 3.8}, {"branch": 1, "at": "q = (1/9, 1/9, 0)", "equivalent_wavevectors": 4, "frequency_cm-1": 25, "speed_km_per_s": 3.0, "lifetime_ps": 120, "percent_of_heat": 3.6}, {"branch": 3, "at": "q = (0, 0, 1/5)", "equivalent_wavevectors": 2, "frequency_cm-1": 28, "speed_km_per_s": 4.8, "lifetime_ps": 100, "percent_of_heat": 3.4}, {"branch": 1, "at": "q = (1/9, 0, 1/5)", "equivalent_wavevectors": 8, "frequency_cm-1": 24, "speed_km_per_s": 2.5, "lifetime_ps": 81, "percent_of_heat": 3.2}, {"branch": 2, "at": "q = (1/9, 0, 1/5)", "equivalent_wavevectors": 8, "frequency_cm-1": 27, "speed_km_per_s": 3.0, "lifetime_ps": 49, "percent_of_heat": 2.8}, {"branch": 3, "at": "q = (1/9, 1/9, 1/5)", "equivalent_wavevectors": 8, "frequency_cm-1": 61, "speed_km_per_s": 4.8, "lifetime_ps": 17, "percent_of_heat": 2.3}], "heat_capacity_weighted_anharmonic_linewidth_percent_of_frequency": 1.3, "cubic_forces_at_classical_thermal_displacements_percent_of_harmonic": 15, "four_phonon_percent_of_heat_carrying_phonons_scattering": 3, "tunnelling_percent_of_conductivity": 3}, "structure": {"origin_choice": 2, "cell": {"a": 5.124, "c": 11.502}, "sites": [["Am", "4a", 0, 0.25, 0.125], ["As", "4b", 0, 0.25, 0.625], ["O", "16f", 0.1376, 0.0059, 0.704]], "relaxed_in": "r²SCAN", "starting_structure": "a guess, made by putting other elements into another crystal's structure, with its cell estimated from like compounds, by learned potentials and a fit to DFT's volumes"}, "ground_state": {"method": "r²SCAN", "program": "dft", "energy_above_hull_meV_per_atom": 0, "magnetic_order": "antiferromagnetic"}, "notes_on_the_results": {"notes": ["The conductivity would be 3% higher without four-phonon scattering, and 1% lower in the relaxation-time approximation.", "Our own correction for the longest sound waves, which phono3py's mesh samples poorly, gives 15% of the conductivity.", "The grains' walls are taken to scatter every phonon. The conductivity in grains includes 0.18 W/(m K) of tunnelling, which was calculated again with the walls' scattering added to the modes' widths. The values by axis within one grain include tunnelling.", "By the fitted force constants, the lowest optical mode at Γ is 92 cm⁻¹, moving the atoms mostly perpendicular to c, with 96% of its kinetic energy on Am; and the lowest mode of the waves that double the cell, at the zone-boundary point q = (0, 0, 1), is 66 cm⁻¹, moving the atoms mostly perpendicular to c, with 85% of its kinetic energy on Am. A mode can be low because its atoms are heavy, so these shares needn't show which atom is held most loosely.", "A separate calculation of its harmonic spectrum, by frozen waves, found no imaginary mode at its own wavevectors."]}, "run_times": {"this_property": ["Drawing of randomly displaced supercells: 3 s on 4 vCPUs (AMD EPYC).", "r²SCAN single point, 122 runs (spin-polarised): from 93 s (36 atoms, 16 k-points) to 61 min (60 atoms, 12 k-points) on 16 vCPUs (Intel Xeon), summing to 15 h.", "r²SCAN single point, 2 runs (60 atoms, 16 k-points, spin-polarised): 19 min each on 32 vCPUs (Intel Xeon).", "r²SCAN single point, with its SCF unconverged, 2 runs (60 atoms, 16 k-points, spin-polarised): 12 to 14 min each on 16 vCPUs (Intel Xeon).", "PBEsol+U single point, 5 runs (12 atoms, spin-polarised): from 8 s (32 k-points, light settings) to 48 s (256 k-points) on 4 vCPUs (Intel Xeon), summing to 1.9 min.", "PBEsol+U search for the lowest filling of the orbitals, 2 runs (12 atoms, 16 k-points, spin-polarised, light settings): 6 to 33 s each on 4 vCPUs (Intel Xeon).", "PBEsol+U relaxation (12 atoms, 75 k-points, spin-polarised, 7 steps): 70 s on 4 vCPUs (Intel Xeon).", "PBEsol+U single point with band energies (12 atoms, 256 k-points, bands at 81 k-points, spin-polarised): 29 s on 16 vCPUs (Intel Xeon).", "PBEsol+U single point with band energies, 2 runs (12 atoms, 256 k-points, spin-polarised): 55 s (bands at 14 k-points) and 66 s (bands at 15 k-points) on 4 vCPUs (Intel Xeon).", "PBEsol+U DFPT permittivity and Born charges with their ground state (12 atoms, 128 k-points, 128-point k-mesh for the field's response in a reduced basis, 672-point k-mesh for the sum of the electric susceptibility, spin-polarised): 5.4 min on 16 vCPUs (Intel Xeon).", "phono3py and FourPhonon, phonon Boltzmann transport with three-phonon scattering and randomly sampled four-phonon processes, after a fit of force constants to given forces (12 atoms, 810 three-phonon q-points): 2.9 min on 16 vCPUs (AMD EPYC).", "Together these used 277 vCPU-hours."]}}